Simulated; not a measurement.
{"formula": "Rh2FeAl", "space_group": "Fm-3m", "property": "phonon-limited electrical resistivity", "method": {"name": "Harmonic phonons and their coupling to each spin's electrons by linear response in PBEsol, without spin–orbit coupling, and then the Boltzmann equation with the spins held in the ground state's order, whose result our own script scales to the converged plasma energies", "program": "dft", "known_error": "It leaves out magnons and disorder of the spins, and in our tests it gave 0.24 to 0.79 times the measured resistivities of seven magnets that are ordered at 300 K, and Fe's current a polarisation of 21%, against 77% measured in a film (arXiv:2412.20531)."}, "notes": ["The mesh of phonons stands for a supercell 13 Å wide.", "The current is shared between the spins by Ziman's formula, as if only phonons scattered, and no collision flipped a spin.", "Magnons and disorder of the spins are left out. They add to the resistivity and mix the two spins' currents, the more so the nearer the ordering temperature is, which isn't calculated here.", "A magnet's phonons are interpolated plainly, with no correction from the mesh for the Fermi surface, which can put λ a fifth or more off.", "These numbers are for spins that are held in order, which can itself make directions differ. If the real crystal orders only below 300 K, or not at all, then at 300 K its current isn't polarised, and any disordered moments may scatter more than the phonons do.", "It's in PBEsol since we don't run r²SCAN's linear response on magnets.", "The remaining notes are on the crystal's structure and ground state.", "r²SCAN can give a metal moments that are too large, or that the real one lacks, and can choose the wrong order."], "caution": "Some of these results are doubtful; see the notes after them.", "values": {"resistivity_300K_microohm_cm": 6.5, "current_weighted_mean_free_path_300K_nm": 48, "currents_spin_polarisation_towards_the_majority_percent": 96, "carriers_by_spin": {"majority": {"plasma_energy_eV": 3.9, "states_at_fermi_level_per_eV_per_atom": 0.081, "electron_phonon_coupling_lambda": 0.09, "transport_electron_phonon_coupling": 0.092}, "minority": {"plasma_energy_eV": 1.9, "states_at_fermi_level_per_eV_per_atom": 1.14, "electron_phonon_coupling_lambda": 0.96, "transport_electron_phonon_coupling": 1.02}}}, "structure": {"cell": {"a": 5.974}, "sites": [["Rh", "8c", 0.25, 0.25, 0.25], ["Fe", "4a", 0, 0, 0], ["Al", "4b", 0.5, 0.5, 0.5]], "relaxed_in": "r²SCAN", "starting_structure": "a calculated one from the Open Quantum Materials Database"}, "ground_state": {"method": "r²SCAN", "program": "dft", "energy_above_hull_meV_per_atom": 0, "magnetic_order": "ferromagnetic"}, "notes_on_the_results": {"notes": ["The values aren't for the structure given, but for the one to which it relaxes again in PBEsol, where its volume is 1.9% smaller. The moments within its atoms' spheres are 9% below the ground state's, and its net moment is 4.26 μB per formula unit, against the ground state's 4.53.", "Any mean free path isn't scaled to the converged plasma energies, and its convergence wasn't checked. With an eighth of the points on the mesh for the Fermi surface, the resistivity differs by 2%. For any spin that carries much of the current, the full mesh's density of states is within 3% of the converged one. The phonons' own mesh wasn't refined. The phonons were calculated directly at none of the wavevectors that would double the primitive cell, so an instability there could be missed."]}, "run_times": {"this_property": ["PBEsol single point (4 atoms, 6×6×6 k-mesh, spin-polarised): 4 s on 4 vCPUs (Intel Xeon).", "PBEsol relaxation, 2 runs (4 atoms, spin-polarised): 8 s (9×9×9 k-mesh, 5 steps) and 14 s (16×16×16 k-mesh, 4 steps) on 4 vCPUs (Intel Xeon).", "PBEsol DFPT electron–phonon coupling with its ground state and Boltzmann resistivity (4 atoms, 9×9×9 k-mesh, 3×3×3 q-mesh, 24×24×24 fine k- and q-mesh, spin-polarised): 8.4 min on 16 vCPUs (Intel Xeon).", "Together these used 2.3 vCPU-hours."]}}